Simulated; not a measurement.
{"formula": "BaZn2O3", "space_group": "Immm", "property": "point defect", "of": {"defect": "K on Ba's site"}, "method": {"name": "HSE06 supercell at one k-point, with the atoms held where r²SCAN left them after a search in PBEsol, and corrected for its size", "program": "VASP 6.6.1, with our DFT code for the band gap and the permittivities, and pydefect 0.10.1 for the correction", "known_error": "Only two deep acceptors' levels were checked, which were 0.06 and 0.13 eV deeper than measured; it binds localised holes less deeply than our study in r²SCAN, by up to 2 eV in the widest gaps."}, "notes": ["Charges from +1 to −1 were calculated, in a supercell of 54 atoms whose images lie 9.9 Å apart. There, at one mean-value k-point, away from Γ, VASP relaxed nine defect structures with PBEsol, and then, with r²SCAN, the best at each charge that the defect held. A relaxation stops, often at its first step in the second functional, once it is predicted to gain under 4 meV more in the first or 8 meV in the second, and that gain is counted. One that runs out of steps may have up to 50 meV left. The size correction (after Kumagai and Oba) uses a static permittivity of 16 to 39 by axis.", "Only the nearest neighbours are listed, so longer bonds may be left out.", "The remaining notes are on the crystal's structure and ground state.", "The gap of an oxide of Zn, Cd, In or tetravalent Sn in r²SCAN is often half the real one."], "caution": "Some of these results are doubtful; see the notes after them.", "values": {"host_band_gap_eV": 3.15, "stable_charges": [0, -1], "further_charges_may_be_stable": true, "transition_levels": [{"charges": "0/-1", "above_valence_band_eV": 0.03, "below_conduction_band_eV": 3.13, "kind": "shallow acceptor"}]}, "structure": {"cell": {"a": 3.531, "b": 4.31, "c": 10.47}, "sites": [["Ba", "2a", 0, 0, 0], ["Zn", "4i", 0, 0, 0.3111], ["O", "2c", 0.5, 0.5, 0], ["O", "4j", 0.5, 0, 0.2146]], "relaxed_in": "r²SCAN", "starting_structure": "a calculated one from the Alexandria database"}, "ground_state": {"method": "r²SCAN", "program": "our DFT code", "energy_above_hull_meV_per_atom": 23, "magnetic_order": "none"}, "notes_on_the_results": {"notes": ["VASP then ran HSE06 on two of the defect's structures and on the perfect cell, with the atoms held. Those are the states that were stable in r²SCAN or might become so, and the hybrid hasn't tested any other charge. The valence-band top is the perfect cell's highest level, moved by r²SCAN's step from its k-point to the true top, and the gap of 3.2 eV is HSE06's by our DFT code.", "As the Fermi level rises through the gap, the defect's charge goes from 0 to −1. (0/−1) is shallow: no deeper state of its hole was found, and a hydrogen-like model with a calculated band mass of 0.94 free-electron masses binds it by roughly 0.025 eV. No positive state was found to be stable in the gap (but no starting structure put a second hole into the first one's distortion).", "Counting from the valence-band top, the study from r²SCAN's energies, in the same gap, has (0/−1) at 0.20 eV. That study's energy at a charge of 0 isn't plain r²SCAN's, whose self-interaction tends to spread a carrier. The trapped hole's energy is taken from its orbital, as calculated in the same structure without that carrier.", "At a charge of −1, it has 8 O at 2.84 to 2.91 Å, 10 Zn at 3.23 to 3.39 Å and 2 Ba at 3.46 Å, where Ba had 8 O at 2.79 to 2.86 Å, 10 Zn at 3.26 to 3.42 Å and 2 Ba at 3.53 Å.", "A shallow level's depth isn't the hybrid's own, since the model takes its mass and permittivity from the study in r²SCAN. HSE06 often makes so wide a gap too narrow, by a few tenths of an eV or, in the widest, by over 2 eV, so levels may lie further from one edge or both than is given, and one just inside the true gap may be missed."]}, "run_times": {"this_property": ["Our DFT code, r²SCAN single point (6 atoms, 128 k-points): 3 s on 4 vCPUs (AMD EPYC 9R14).", "Our DFT code, HSE06 single point (6 atoms, 128 k-points): 16 s on 16 vCPUs (AMD EPYC).", "Our DFT code, r²SCAN single point with band energies (6 atoms, 243 k-points, bands at 4 k-points): 7 s on 4 vCPUs (Intel Xeon).", "Our DFT code, r²SCAN DFPT Γ-point phonons, permittivity and Born charges with their ground state (6 atoms, 200 k-points, further k-points of its own for the field's response): 15 s on 16 vCPUs (AMD EPYC).", "pydefect, finite-size charge corrections, 14 runs: 2 to 3 s each on 4 vCPUs (AMD EPYC), summing to 32 s.", "Its runs, timed or not, include those on the perfect crystal, and the semilocal search for the defect's structures."]}}